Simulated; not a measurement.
{"formula": "Nb2PtSi2", "space_group": "C2/m", "property": "electric field gradients and quadrupole couplings", "method": {"name": "r²SCAN", "program": "dft", "known_error": "These runs use's own PAW data, which differ from the ground state's."}, "notes": ["The gradients are for atoms at rest. Vzz is the tensor's principal value of largest size. A coupling is the size of eQVzz/h, for the isotope's tabulated quadrupole moment Q (Stone, IAEA, INDC(NDS)-0833, 2021). A site's number counts its element's sites in the structure's order.", "Spin–orbit coupling is left out, which can move the gradients at and beside Pt. In our tests it moved some heavy elements' by next to nothing, and Bi's in Bi₂Se₃ by over half.", "We haven't compared a gradient at Pt with measurement, so the known error doesn't cover it."], "caution": "Some of these results are doubtful; see the notes after them.", "values": {"sites": {"Nb1": {"Vzz_1e21_V_per_m2": -2.97, "asymmetry": 0.16, "isotope": "93Nb", "quadrupole_coupling_size_MHz": 23.0, "highest_NQR_line_MHz": 3.83}, "Nb2": {"Vzz_1e21_V_per_m2": -4.22, "asymmetry": 0.98, "isotope": "93Nb", "quadrupole_coupling_size_MHz": 32.6, "highest_NQR_line_MHz": 4.99}, "Pt": {"Vzz_1e21_V_per_m2": 14.9, "asymmetry": 0.74, "Vzz_axis": "at 34° to its shortest bond (to Si)"}, "Si1": {"Vzz_1e21_V_per_m2": 1.91, "asymmetry": 0.69}, "Si2": {"Vzz_1e21_V_per_m2": 2.33, "asymmetry": 0.39}}}, "structure": {"cell": {"a": 10.166, "b": 3.746, "c": 9.326, "beta": 119.17}, "sites": [["Nb", "4i", 0.0288, 0, 0.1851], ["Nb", "4i", 0.1967, 0, 0.599], ["Pt", "4i", 0.2956, 0, 0.1536], ["Si", "4i", 0.3679, 0, 0.9392], ["Si", "4i", 0.4663, 0, 0.607]], "relaxed_in": "r²SCAN", "starting_structure": "a calculated one from the Alexandria database"}, "ground_state": {"method": "r²SCAN", "program": "dft", "energy_above_hull_meV_per_atom": 42, "magnetic_order": "none"}, "notes_on_the_results": {"notes": ["By Löwdin's projections in the DFT code, Pt's d orbitals hold 8.95 electrons, and dxy + dx²−y² − (dxz + dyz)/2 − dz² is −0.03, with z along the axis of Vzz. These counts move charge from anions to cations, so they compare only between sites with like neighbours, and to about 0.03 electron. A positive imbalance makes Vzz more positive, but uneven p orbitals, which aren't counted, often outweigh it.", "The gradient at Pt is what is left of large parts that cancel.", "At Nb1, Nb2, Si1 and Si2, a coarser mesh of k-points may change the gradient by up to a quarter, or by 0.04 × 10²¹ V/m² where it is small.", "Where the asymmetry is near 1, Vzz's sign and axis say little."]}, "run_times": {"this_property": ["r²SCAN single point with electric field gradients (10 atoms, 2,688 k-points): 33 s on 16 vCPUs (Intel Xeon).", "r²SCAN single point with electric field gradients on a coarser k-mesh as a check (10 atoms, 1,280 k-points): 3.2 min on 4 vCPUs (Intel Xeon).", "r²SCAN single point (10 atoms, 675 k-points): 15 s on 16 vCPUs (Intel Xeon).", "Together these used 25 vCPU-minutes."]}}